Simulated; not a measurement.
{"material": "Bi on CdZnTe₂(110)", "family": "semiconductors under one contact", "design": {"semiconductor": "CdZnTe2", "face": "(110)", "contact": "Bi"}, "name": "Bi on CdZnTe₂(110)", "semiconductor": "CdZnTe2", "semiconductor_face": "(110)", "contact": "Bi", "contact_structure": "arsenic type", "contact_space_group": "R-3m", "spin": "none, so any magnetic order is left out", "terminating_element": null, "segregated_element": null, "method": "Periodic cells of alternating semiconductor and contact, each with two interfaces and its own orientation of the contact, which takes the strain. The learned potential PET-MAD chose each cell's endings and arrangement. Our DFT code then relaxed all but the semiconductor's middle in r²SCAN (PAW, 480 eV). A barrier joins r²SCAN's Fermi level to the bulk's HSE06 band edges through the electrostatic potential in that middle, with spin–orbit coupling in the valence edge. It and the interface energy are means of the cell's two interfaces. The interface energy is against the bulk semiconductor and the strained contact, whose strain energy is the learned potential's, at the chemical potentials given, which are in the middle of any range that is left free, and against the pure element for any added atoms. That with no reservoir has each cell at the potentials that favour it least, of those that the two crystals allow with the difference between the two mixed elements held as given. A relaxation has settled once its forces are under 0.12 eV/Å and the next step promises under 0.03 eV, or once they are under 0.35 eV/Å and two steps have gained under 0.03 eV.", "check_against_measurements": {"summary": "The calculated electron barriers were compared with 84 published values, for cleanly laid metals and a few silicides on 16 semiconductors, and their difference between two semiconductors under one contact was 0.42 eV off (root mean square), or 0.38 eV without two partly finished cases. Diamond, SiC, GaN and ZnO were then set aside, as their barriers had been 0.6 to 1.2 eV off in separate checks of changing the contact, and on the other eleven it was 0.30 eV off, against 0.58 eV for predicting none, with barriers that were 0.16 eV too low on average, and nearly 0.4 eV on ZnS, ZnTe and CdTe. The difference between two contacts on one III–V crystal was worse than predicting none, and so was that between two nitrides or other such compounds on Si or Ge. On Ge, counting a later comparison, six of the seven contacts that were calculated under 0.35 eV measure 0.49 to 0.60. The ordered alloys, InAs, GaSb, AlSb, AlP, BP, BAs, BeTe, CdSe, the polar faces of CdS, compound contacts on any of these but Si and Ge, hole barriers, interface energies and the effect of changing the face are unchecked.", "properties": {"electron barrier": {"bar": "missed, with an error in a change of 0.42 eV, against a bar of 0.40 and 1.50 for predicting no change, once two partly finished cases are counted", "least_change_taken_as_resolved": "0.45 eV"}}, "failed": {"a barrier's change between two contacts on one III–V crystal": "an error in a change of 0.22 eV, against a bar of 0.40 and 0.17 for predicting no change", "a barrier's change between two nitrides or other such compounds on Si or Ge": "an error in a change of 0.36 eV, against a bar of 0.40 and 0.26 for predicting no change"}}, "notes": ["every interface is clean and at 0 K; the search lets the outer 3 to 4 Å of each crystal mix, which for a reactive metal can take up most or all of the contact, as that may be only 11 Å thick", "the search is short and can miss the lowest arrangement, and the barriers have no image lowering or band bending", "the k-mesh is shifted to leave out the zone's centre, so states at a band's very edge aren't sampled; a negative barrier means that the Fermi level lies in the band, and its size is rough", "VASP supplied the band edges' small steps from the k-mesh to the true extrema, and the spin–orbit shift", "the two mixed elements' chemical potentials differ as the energies of formation of CdTe and ZnTe do, or as nearly as the contact allows", "CdZnTe₂ is an ordered crystal, which stands for the alloy with equal parts", "a parent compound's calculated gap is 0.2 to 0.4 eV too narrow, so this crystal's is probably narrower than the real alloy's"], "electron_barrier_eV": 0.77, "hole_barrier_eV": 0.7, "hse06_band_gap_eV": 1.48, "interface_energy_J_per_m2": 0.46, "interface_energy_with_no_reservoir_J_per_m2": 0.46, "values_are": "means over the cells", "cells_without_a_result": 0, "barrier_standard_error_eV": 0.1, "barrier_standard_error_is": "from the 0.14 eV by which such a contact's cells usually scatter", "chemical_potentials_against_the_elements_eV": {"Cd": -0.56, "Zn": -0.56, "Te": -0.56, "Bi": 0.0}, "cells": [{"contact_face": "(01-12)", "contact_strains_percent": [2.8, -6.3], "area_angstrom2": 85.5, "formula": "Bi40Cd21Te39Zn18", "electron_barrier_eV": 0.68, "hole_barrier_eV": 0.8, "interface_energy_J_per_m2": 0.43, "k_mesh": [4, 2, 1], "largest_force_eV_per_angstrom": 0.101, "relaxation_settled": true, "thickest_mixed_layer_angstrom": 0.0, "contact_atoms": 40, "contact_atoms_over_3.6_angstrom_from_the_semiconductors": 32, "structure_from_the_learned_potential": {"lattice_angstrom": [[0.0, 6.376, 0.0], [-13.403, 0.0, 0.0], [6.612, 0.084, 46.122]], "species": ["Bi", "Bi", "Bi", "Bi", "Bi", "Bi", "Bi", "Bi", "Te", "Te", "Te", "Cd", "Cd", "Cd", "Zn", "Zn", "Zn", "Te", "Te", "Te", "Te", "Te", "Te", "Cd", "Cd", "Cd", "Zn", "Te", "Zn", "Te", "Zn", "Te", "Te", "Cd", "Te", "Cd", "Te", "Cd", "Zn", "Te", "Zn", "Te", "Zn", "Te", "Te", "Cd", "Te", "Cd", "Te", "Cd", "Zn", "Te", "Zn", "Te", "Zn", "Te", "Te", "Cd", "Te", "Cd", "Te", "Cd", "Zn", "Te", "Zn", "Te", "Zn", "Te", "Te", "Cd", "Te", "Cd", "Te", "Cd", "Zn", "Te", "Zn", "Te", "Zn", "Te", "Cd", "Cd", "Cd", "Te", "Te", "Te", "Bi", "Bi", "Bi", "Bi", "Bi", "Bi", "Bi", "Bi", "Bi", "Bi", "Bi", "Bi", "Bi", "Bi", "Bi", "Bi", "Bi", "Bi", "Bi", "Bi", "Bi", "Bi", "Bi", "Bi", "Bi", "Bi", "Bi", "Bi", "Bi", "Bi", "Bi", "Bi"], "cartesian_positions_angstrom": [[-13.778, 5.501, -17.689], [-7.172, 5.496, -17.781], [-3.773, 2.251, -17.748], [-10.471, 2.279, -17.29], [-10.752, 5.49, -17.784], [-4.148, 5.488, -17.622], [-0.72, 2.239, -17.752], [-7.444, 2.275, -17.294], [-8.942, 5.135, -14.476], [-13.321, 4.919, -14.525], [-4.564, 4.888, -14.51], [-6.913, 3.182, -14.514], [-10.993, 3.204, -14.502], [-2.225, 3.479, -14.11], [-8.942, 6.368, -12.198], [-4.528, 6.388, -12.284], [-13.348, -0.0, -12.286], [-6.72, 1.492, -12.274], [-11.163, 1.494, -12.274], [-2.237, 1.394, -12.298], [-8.938, 4.913, -9.989], [-13.415, 4.915, -10.054], [-4.457, 4.914, -10.06], [-6.698, 3.203, -10.034], [-11.172, 3.202, -10.034], [-2.231, 3.166, -10.055], [-8.938, 0.012, -7.789], [-11.18, 1.464, -7.816], [-4.468, -0.005, -7.812], [-6.697, 1.464, -7.817], [-13.406, -0.004, -7.811], [-2.238, 1.46, -7.82], [-8.936, 4.912, -5.585], [-11.169, 3.188, -5.585], [-4.468, 4.912, -5.585], [-6.702, 3.188, -5.585], [-13.403, 4.912, -5.585], [-2.234, 3.188, -5.585], [-8.936, 0.0, -3.351], [-11.169, 1.464, -3.351], [-4.468, 0.0, -3.351], [-6.702, 1.464, -3.351], [-13.403, 0.0, -3.351], [-2.234, 1.464, -3.351], [-8.936, 4.912, -1.117], [-11.169, 3.188, -1.117], [-4.468, 4.912, -1.117], [-6.702, 3.188, -1.117], [-13.403, 4.912, -1.117], [-2.234, 3.188, -1.117], [-8.936, 0.0, 1.117], [-11.169, 1.464, 1.117], [-4.468, 0.0, 1.117], [-6.702, 1.464, 1.117], [-13.403, 0.0, 1.117], [-2.234, 1.464, 1.117], [-8.936, 4.912, 3.351], [-11.169, 3.188, 3.351], [-4.468, 4.912, 3.351], [-6.702, 3.188, 3.351], [-13.403, 4.912, 3.351], [-2.234, 3.188, 3.351], [-8.936, 0.0, 5.585], [-11.169, 1.464, 5.585], [-4.468, 0.0, 5.585], [-6.702, 1.464, 5.585], [-13.403, 0.0, 5.585], [-2.234, 1.464, 5.585], [-8.939, 4.902, 7.774], [-11.178, 3.195, 7.811], [-4.464, 4.912, 7.822], [-6.697, 3.193, 7.812], [-13.416, 4.914, 7.823], [-2.236, 3.166, 7.824], [-4.541, 6.374, 10.055], [-2.246, 1.384, 10.058], [-13.354, 6.38, 10.054], [-6.728, 1.488, 10.052], [-8.946, 6.363, 9.979], [-11.167, 1.487, 10.051], [-2.25, 3.492, 11.841], [-6.92, 3.186, 12.293], [-10.983, 3.177, 12.295], [-13.323, 4.889, 12.276], [-4.579, 4.892, 12.28], [-8.956, 5.132, 12.257], [-10.505, 2.282, 15.076], [-3.816, 2.311, 15.563], [-0.403, 5.499, 15.39], [-7.194, 5.516, 15.546], [-7.478, 2.272, 15.075], [-0.764, 2.307, 15.562], [-10.787, 5.492, 15.56], [-4.169, 5.521, 15.422], [-10.825, 2.321, 18.595], [-7.486, 5.523, 18.598], [-4.157, 2.313, 18.604], [-0.789, 5.477, 18.714], [-3.813, 5.482, 18.718], [-0.456, 2.301, 18.607], [-10.533, 5.532, 18.6], [-7.194, 2.351, 18.562], [-0.806, 2.374, 22.233], [-10.87, 5.509, 22.036], [-7.491, 2.323, 21.672], [-4.161, 5.537, 21.877], [-7.164, 5.541, 21.997], [-3.841, 2.381, 22.233], [-0.472, 5.525, 21.874], [-10.528, 2.319, 21.686], [-4.154, 2.394, 25.341], [-0.812, 5.624, 25.294], [-10.895, 2.331, 25.332], [-7.524, 5.467, 25.168], [-10.553, 5.475, 25.169], [-7.193, 2.348, 25.316], [-3.855, 5.625, 25.296], [-0.524, 2.396, 25.346]]}, "structure_relaxed_in_r2scan": {"lattice_angstrom": [[0.0, 6.376, 0.0], [-13.403, 0.0, 0.0], [6.568, -0.006, 46.06]], "species": ["Bi", "Bi", "Bi", "Bi", "Bi", "Bi", "Bi", "Bi", "Te", "Te", "Te", "Cd", "Cd", "Cd", "Zn", "Zn", "Zn", "Te", "Te", "Te", "Te", "Te", "Te", "Cd", "Cd", "Cd", "Zn", "Te", "Zn", "Te", "Zn", "Te", "Te", "Cd", "Te", "Cd", "Te", "Cd", "Zn", "Te", "Zn", "Te", "Zn", "Te", "Te", "Cd", "Te", "Cd", "Te", "Cd", "Zn", "Te", "Zn", "Te", "Zn", "Te", "Te", "Cd", "Te", "Cd", "Te", "Cd", "Zn", "Te", "Zn", "Te", "Zn", "Te", "Te", "Cd", "Te", "Cd", "Te", "Cd", "Zn", "Te", "Zn", "Te", "Zn", "Te", "Cd", "Cd", "Cd", "Te", "Te", "Te", "Bi", "Bi", "Bi", "Bi", "Bi", "Bi", "Bi", "Bi", "Bi", "Bi", "Bi", "Bi", "Bi", "Bi", "Bi", "Bi", "Bi", "Bi", "Bi", "Bi", "Bi", "Bi", "Bi", "Bi", "Bi", "Bi", "Bi", "Bi", "Bi", "Bi", "Bi", "Bi"], "cartesian_positions_angstrom": [[-13.826, 5.562, -17.837], [-7.196, 5.522, -17.582], [-3.803, 2.375, -17.724], [-10.504, 2.334, -17.372], [-10.777, 5.558, -17.501], [-4.133, 5.539, -17.52], [-0.682, 2.387, -17.864], [-7.401, 2.312, -17.414], [-8.921, 5.047, -14.383], [-13.335, 4.945, -14.575], [-4.566, 4.856, -14.521], [-6.919, 3.071, -14.634], [-11.03, 3.187, -14.562], [-2.198, 3.49, -14.102], [-8.939, 6.365, -12.164], [-4.53, 6.4, -12.306], [-13.332, -0.033, -12.305], [-6.714, 1.491, -12.296], [-11.166, 1.484, -12.302], [-2.225, 1.388, -12.317], [-8.939, 4.903, -9.968], [-13.417, 4.908, -10.057], [-4.452, 4.917, -10.08], [-6.692, 3.205, -10.066], [-11.181, 3.194, -10.069], [-2.235, 3.159, -10.082], [-8.936, 0.021, -7.786], [-11.178, 1.471, -7.824], [-4.468, -0.003, -7.825], [-6.692, 1.472, -7.827], [-13.404, -0.002, -7.819], [-2.235, 1.466, -7.827], [-8.936, 4.912, -5.585], [-11.169, 3.188, -5.585], [-4.468, 4.912, -5.585], [-6.702, 3.188, -5.585], [-13.403, 4.912, -5.585], [-2.234, 3.188, -5.585], [-8.936, 0.0, -3.351], [-11.169, 1.464, -3.351], [-4.468, 0.0, -3.351], [-6.702, 1.464, -3.351], [-13.403, 0.0, -3.351], [-2.234, 1.464, -3.351], [-8.936, 4.912, -1.117], [-11.169, 3.188, -1.117], [-4.468, 4.912, -1.117], [-6.702, 3.188, -1.117], [-13.403, 4.912, -1.117], [-2.234, 3.188, -1.117], [-8.936, 0.0, 1.117], [-11.169, 1.464, 1.117], [-4.468, 0.0, 1.117], [-6.702, 1.464, 1.117], [-13.403, 0.0, 1.117], [-2.234, 1.464, 1.117], [-8.936, 4.912, 3.351], [-11.169, 3.188, 3.351], [-4.468, 4.912, 3.351], [-6.702, 3.188, 3.351], [-13.403, 4.912, 3.351], [-2.234, 3.188, 3.351], [-8.936, 0.0, 5.585], [-11.169, 1.464, 5.585], [-4.468, 0.0, 5.585], [-6.702, 1.464, 5.585], [-13.403, 0.0, 5.585], [-2.234, 1.464, 5.585], [-8.937, 4.884, 7.754], [-11.192, 3.191, 7.829], [-4.458, 4.907, 7.826], [-6.688, 3.18, 7.836], [-13.424, 4.915, 7.843], [-2.238, 3.154, 7.845], [-4.543, 6.334, 10.084], [-2.25, 1.382, 10.084], [-13.351, 6.386, 10.08], [-6.712, 1.475, 10.075], [-8.944, 6.36, 9.943], [-11.169, 1.485, 10.067], [-2.272, 3.479, 11.877], [-6.857, 3.183, 12.33], [-10.978, 3.064, 12.41], [-13.321, 4.859, 12.309], [-4.542, 4.931, 12.362], [-8.969, 5.039, 12.161], [-10.507, 2.309, 15.193], [-3.818, 2.366, 15.619], [-0.364, 5.528, 15.334], [-7.139, 5.55, 15.294], [-7.404, 2.338, 15.146], [-0.698, 2.354, 15.506], [-10.709, 5.52, 15.38], [-4.086, 5.549, 15.62], [-10.785, 2.383, 18.627], [-7.444, 5.579, 18.376], [-4.082, 2.347, 18.729], [-0.729, 5.518, 18.8], [-3.813, 5.532, 18.882], [-0.448, 2.334, 18.583], [-10.523, 5.567, 18.438], [-7.144, 2.388, 18.482], [-0.773, 2.337, 22.089], [-10.842, 5.551, 21.954], [-7.478, 2.366, 21.674], [-4.146, 5.557, 22.088], [-7.203, 5.553, 21.765], [-3.866, 2.353, 22.161], [-0.504, 5.538, 21.914], [-10.568, 2.357, 21.756], [-4.194, 2.383, 25.35], [-0.811, 5.55, 25.42], [-10.891, 2.336, 25.264], [-7.524, 5.551, 24.978], [-10.608, 5.531, 25.062], [-7.258, 2.356, 25.09], [-3.89, 5.561, 25.482], [-0.554, 2.37, 25.222]]}}, {"contact_face": "(10-11)", "contact_strains_percent": [2.9, -6.2], "area_angstrom2": 57.0, "formula": "Bi24Cd14Te26Zn12", "electron_barrier_eV": 0.87, "hole_barrier_eV": 0.61, "interface_energy_J_per_m2": 0.49, "k_mesh": [4, 4, 1], "largest_force_eV_per_angstrom": 0.036, "relaxation_settled": true, "thickest_mixed_layer_angstrom": 0.0, "contact_atoms": 24, "contact_atoms_over_3.6_angstrom_from_the_semiconductors": 18, "structure_from_the_learned_potential": {"lattice_angstrom": [[4.468, 6.376, 0.0], [-4.468, 6.376, 0.0], [2.02, -0.003, 45.303]], "species": ["Bi", "Bi", "Bi", "Bi", "Bi", "Bi", "Te", "Te", "Cd", "Cd", "Te", "Te", "Zn", "Zn", "Cd", "Te", "Cd", "Te", "Zn", "Te", "Zn", "Te", "Te", "Cd", "Te", "Cd", "Zn", "Te", "Zn", "Te", "Te", "Cd", "Te", "Cd", "Zn", "Te", "Zn", "Te", "Te", "Cd", "Te", "Cd", "Zn", "Te", "Zn", "Te", "Te", "Cd", "Te", "Cd", "Zn", "Zn", "Te", "Te", "Cd", "Cd", "Te", "Te", "Bi", "Bi", "Bi", "Bi", "Bi", "Bi", "Bi", "Bi", "Bi", "Bi", "Bi", "Bi", "Bi", "Bi", "Bi", "Bi", "Bi", "Bi"], "cartesian_positions_angstrom": [[0.779, 3.689, -18.641], [-3.837, 5.951, -18.665], [0.404, 7.969, -18.954], [-1.956, 3.17, -17.25], [2.525, 6.484, -17.055], [-2.028, 7.99, -17.083], [0.064, 5.071, -14.573], [-0.041, 11.396, -14.537], [2.225, 3.28, -14.368], [-2.194, 3.476, -14.207], [2.229, 7.857, -12.269], [-2.243, 7.798, -12.285], [-0.028, 12.728, -12.27], [0.014, 6.35, -12.281], [-2.234, 9.546, -10.06], [0.01, 4.914, -10.037], [-2.23, 3.202, -10.026], [-0.012, 11.285, -10.034], [-4.47, 6.375, -7.809], [-2.237, 7.836, -7.818], [-0.001, 6.376, -7.81], [2.231, 7.839, -7.812], [0.0, 11.288, -5.585], [2.234, 3.188, -5.585], [0.0, 4.912, -5.585], [2.234, 9.564, -5.585], [-4.468, 6.376, -3.351], [-2.234, 7.841, -3.351], [0.0, 6.376, -3.351], [2.234, 7.841, -3.351], [0.0, 11.288, -1.117], [2.234, 3.188, -1.117], [0.0, 4.912, -1.117], [2.234, 9.564, -1.117], [-4.468, 6.376, 1.117], [-2.234, 7.841, 1.117], [0.0, 6.376, 1.117], [2.234, 7.841, 1.117], [0.0, 11.288, 3.351], [2.234, 3.188, 3.351], [0.0, 4.912, 3.351], [2.234, 9.564, 3.351], [-4.468, 6.376, 5.585], [-2.234, 7.841, 5.585], [0.0, 6.376, 5.585], [2.234, 7.841, 5.585], [0.009, 11.281, 7.803], [2.232, 3.199, 7.804], [-0.013, 4.91, 7.807], [2.236, 9.543, 7.834], [-0.021, 6.345, 10.051], [-4.45, 6.345, 10.041], [2.233, 7.794, 10.058], [-2.24, 7.849, 10.041], [2.177, 3.46, 11.987], [-2.238, 3.27, 12.149], [0.024, 11.384, 12.305], [-0.078, 5.063, 12.341], [2.01, 7.979, 14.855], [-2.551, 6.488, 14.812], [1.93, 3.182, 15.029], [3.83, 5.947, 16.442], [-0.812, 3.687, 16.414], [-0.428, 7.963, 16.714], [0.242, 1.665, 18.496], [0.83, 5.629, 18.853], [0.824, 10.386, 18.818], [2.227, 7.998, 20.235], [-1.69, 5.89, 20.538], [2.783, 3.76, 20.543], [-0.8, 3.765, 22.533], [-0.237, 8.002, 22.851], [3.672, 5.888, 22.535], [1.164, 10.388, 24.258], [-2.726, 8.038, 24.589], [1.156, 5.621, 24.226]]}, "structure_relaxed_in_r2scan": {"lattice_angstrom": [[4.468, 6.376, 0.0], [-4.468, 6.376, 0.0], [1.981, 0.003, 45.336]], "species": ["Bi", "Bi", "Bi", "Bi", "Bi", "Bi", "Te", "Te", "Cd", "Cd", "Te", "Te", "Zn", "Zn", "Cd", "Te", "Cd", "Te", "Zn", "Te", "Zn", "Te", "Te", "Cd", "Te", "Cd", "Zn", "Te", "Zn", "Te", "Te", "Cd", "Te", "Cd", "Zn", "Te", "Zn", "Te", "Te", "Cd", "Te", "Cd", "Zn", "Te", "Zn", "Te", "Te", "Cd", "Te", "Cd", "Zn", "Zn", "Te", "Te", "Cd", "Cd", "Te", "Te", "Bi", "Bi", "Bi", "Bi", "Bi", "Bi", "Bi", "Bi", "Bi", "Bi", "Bi", "Bi", "Bi", "Bi", "Bi", "Bi", "Bi", "Bi"], "cartesian_positions_angstrom": [[0.72, 3.695, -18.614], [-3.846, 5.942, -18.652], [0.414, 7.962, -18.995], [-1.963, 3.142, -17.246], [2.521, 6.46, -17.063], [-2.028, 7.989, -17.086], [0.065, 5.089, -14.575], [-0.03, 11.396, -14.547], [2.224, 3.294, -14.38], [-2.178, 3.473, -14.203], [2.234, 7.86, -12.264], [-2.242, 7.804, -12.296], [-0.027, 12.724, -12.28], [0.015, 6.348, -12.278], [-2.235, 9.544, -10.07], [0.014, 4.921, -10.034], [-2.229, 3.209, -10.03], [-0.011, 11.29, -10.037], [-4.469, 6.375, -7.81], [-2.235, 7.842, -7.82], [0.001, 6.379, -7.808], [2.235, 7.846, -7.813], [0.0, 11.288, -5.585], [2.234, 3.188, -5.585], [0.0, 4.912, -5.585], [2.234, 9.564, -5.585], [-4.468, 6.376, -3.351], [-2.234, 7.841, -3.351], [0.0, 6.376, -3.351], [2.234, 7.841, -3.351], [0.0, 11.288, -1.117], [2.234, 3.188, -1.117], [0.0, 4.912, -1.117], [2.234, 9.564, -1.117], [-4.468, 6.376, 1.117], [-2.234, 7.841, 1.117], [0.0, 6.376, 1.117], [2.234, 7.841, 1.117], [0.0, 11.288, 3.351], [2.234, 3.188, 3.351], [0.0, 4.912, 3.351], [2.234, 9.564, 3.351], [-4.468, 6.376, 5.585], [-2.234, 7.841, 5.585], [0.0, 6.376, 5.585], [2.234, 7.841, 5.585], [0.008, 11.284, 7.805], [2.227, 3.202, 7.801], [-0.017, 4.914, 7.804], [2.232, 9.538, 7.839], [-0.023, 6.342, 10.048], [-4.451, 6.34, 10.049], [2.234, 7.798, 10.063], [-2.244, 7.851, 10.032], [2.163, 3.462, 11.971], [-2.237, 3.283, 12.153], [0.016, 11.384, 12.314], [-0.078, 5.081, 12.343], [2.012, 7.979, 14.851], [-2.535, 6.467, 14.819], [1.942, 3.148, 15.014], [3.839, 5.939, 16.42], [-0.745, 3.69, 16.378], [-0.433, 7.958, 16.755], [0.293, 1.654, 18.439], [0.811, 5.617, 18.873], [0.798, 10.401, 18.851], [2.282, 8.004, 20.197], [-1.699, 5.906, 20.564], [2.781, 3.738, 20.564], [-0.802, 3.741, 22.52], [-0.302, 8.011, 22.896], [3.676, 5.905, 22.521], [1.185, 10.406, 24.241], [-2.781, 8.029, 24.655], [1.167, 5.618, 24.212]]}}], "run_times": ["structure search with the learned potential PET-MAD, 2 runs (76 to 118 atoms): 481 to 585 s each on 16 vCPUs (AMD EPYC).", "r²SCAN relaxation in our DFT code, 2 runs (76 to 118 atoms): 82 to 308 s each on 16 vCPUs (AMD EPYC, Intel Xeon).", "r²SCAN single point in our DFT code (118 atoms): 817 s on 16 vCPUs (AMD EPYC).", "r²SCAN single point in our DFT code (76 atoms): 103 s on 16 vCPUs (AMD EPYC)."]}